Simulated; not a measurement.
{"property": "core-level binding energies and their shifts (XPS)", "surface": "amorphous Al₂O₃ with 7.2 OH per nm²", "species": "XeF2 (xenon difluoride), adsorbed whole. 1 of its F is bonded to 1 Al of the surface.", "structure_from": "r²SCAN+rVV10 in our DFT code relaxed it, after a search with a learned potential. It's the lowest structure found in which the adsorbate stays whole, but the search also met a lower product of a reaction. In that functional it lies at -0.92 eV from the clean slab and the free adsorbate.", "series": ["Core levels after adsorption of fluorinating gases on amorphous Al₂O₃ with 7.2 OH per nm², changing the gas", "Core levels after adsorption of XeF2 on hydroxylated amorphous oxides, changing the oxide"], "slab": "The slab was cut from a glass that the learned potential PET-MAD-S 1.6 quenched from the melt, and that r²SCAN+rVV10 relaxed to zero stress. Its lower part is held, and carries three split water molecules. That potential placed the water, and annealed the slab, and r²SCAN+rVV10 then chose among several forms. Here its cell has 36 Al, 61 O, 14 H, Xe and 2 F in all, on 1.11 nm², which makes 0.90 of the added species per nm². This is one patch of 1.1 nm² of one glass, whose sites differ from each other and from other patches'. The clean face is metastable, as a rearranged form of a slab of 111 atoms lies about 1.0 eV lower in r²SCAN+rVV10.", "definition": "A binding energy is the energy that takes one electron out of that atom's core shell, with the other electrons relaxed and the nuclei held, as in the main line of an X-ray photoelectron spectrum (XPS). It counts from the clean face's vacuum level, with the substrate's own lines held where they are on the clean face, as spectra are aligned in practice. A measured spectrum counts from the sample's Fermi level, and so lies several eV lower, so it's the distances between the lines here, the substrate's included, that compare with one. A shift is this line less the other, so that a positive one is a higher binding energy. Its initial-state part is the change in the depth of the shell's Kohn–Sham level without a hole, and its final-state part is the rest, which is negative where the hole is better screened. Satellites, multiplets and vibrations are left out.", "method": "Plane-wave PAW DFT in VASP 6.6.1, in r²SCAN, HSE06 and PBEsol, all on that one structure, with a cutoff of 450 eV, real-space projectors, Gaussian smearing of 0.05 eV, the Γ point, and the Coulomb kernel cut off across the vacuum. The PAW files are Al_GW, O, H, Xe_GW and F. Each energy is the difference of two self-consistent total energies, with and without the hole (ΔSCF). The hole is spherical and has no spin, and the rest of the core is frozen. The runs have no spin. The electron leaves the slab. Our own classical correction turns the thin slab, with a hole in every cell, into a thick solid with one hole. It treats the hole as a charge in a layered dielectric (after Komsa and Pasquarello, Phys. Rev. Lett. 110, 095505, 2013), whose permittivity is the slab's own answer to a field in r²SCAN. With a hole the bands' fillings are held, with few or no empty bands, so VASP's warnings of too few bands and of their order are expected. The energy is minimised until a step gains under 3 meV, or for at most 16 steps (twice, if those still gain over 30), in PBEsol from the ground state's orbitals, and then in each other functional from the last one's. That aims at the state which grows out of the ground state, though where the hole pulls an empty level down, electrons can drift into it. Charges are Bader's, from critic2, and count the hole's own. They're only a rough guide to a shift, since a hole makes its atom's basin swell, and the border between two atoms of one element moves easily. So a species' gain of Bader electrons overstates what the hole draws from the slab, most of all where its atom is bonded to the surface. A bond here is a distance within about 0.4 Å of the sum of two covalent radii.", "scale": "The calculation gives only differences, so each functional is made to match one measured line of each element, which no shift depends on: F 1s at 694.31 eV in HF gas (as given by Beach, 1985); Xe 3d5/2 at 676.7 eV in Xe gas (as given by Schippers et al., 2014); Al 2p3/2 at 72.7 eV from the Fermi level in aluminium (as given by Preobrajenski et al., 2021), with HSE06 made to match r²SCAN on AlCl3 gas instead; O 1s at 539.9 eV in H2O gas (as given by Ozaki et al., 2016). ", "known_errors": "Our lab check was on OH, water and small molecules on oxides, half of them on TiO₂. r²SCAN missed 14 measured shifts between two lines of one element in one sample by 0.30 eV on average, or 11% of their mean size (HSE06 by 0.31 eV and PBEsol by 0.29 eV), and by 1.1 at most, and had the right sign in 14 of the 14 of 0.2 eV or more. It missed 4 distances between lines of unlike elements by 0.34 eV on average, or 0.16% (HSE06 by 0.26 eV and PBEsol by 0.53 eV), and by 0.5 at most. That met our own marks. It had no case like this one, with such a species on this sort of substrate, so these values' errors may be larger. The scale of Al is set in a metallic crystal, and carries over to other materials less well. On such scales r²SCAN's binding energies of gases were off from measurements by -0.1 to +0.1 eV for Sn, -1.2 to -0.3 eV for Ti, -1.1 to -0.3 eV for Cr, +0.3 to +0.4 eV for Fe and +0.2 to +0.9 eV for Co (at most 0.3%), and no other element was tested. A distance between such a line and another element's has that error too, and shifts between like compounds should be surer. On the molecules by which we chose the PAW files, r²SCAN's shifts differed on average from those of all-electron PySCF, whose whole core relaxes, by 0.03 eV for F (3%; 8 molecules; 0.01 eV in the final-state part alone), 0.04 eV for Xe (1%; 2 molecules; 0.05 eV in the final-state part alone), 0.15 eV for Al (6%; 6 molecules; 0.09 eV in the final-state part alone) and 0.03 eV for O (2%; 8 molecules; 0.05 eV in the final-state part alone). In tests on a few insulators and semiconductors, a line moved by 0.03 eV on average and 0.16 at most with the holes twice as far apart, at the same coverage (21 holes, in PBEsol); by 0.03 eV on average and 0.10 at most with a thicker slab (9 holes, in PBEsol); by 0.01 eV on average and 0.08 at most with a finer k-mesh (15 holes, in PBEsol); by 0.03 eV on average and 0.13 at most with a cutoff of 600 eV and exact projectors (9 holes, in r²SCAN). Between our thin slabs of one compound, the distance of the substrate's own lines from each other varies by up to about 0.4 eV (0.7 in SrTiO₃). No shift of a surface species from a free molecule was checked against measurements, and such a one also has the error of the face's vacuum level. The lines are for this coverage, and include the field of the species in the other cells. In three PBEsol tests outside metals, a quarter of the coverage moved a line by 0.14 to 0.37 eV, or 14 to 27% of the species' change to the vacuum level. A line also depends on its structure: bonds 0.02 Å shorter moved one molecule's Hf 4f by 0.22 eV.", "substrate": {"about": "Its own lines are of a hole on one atom near the clean slab's middle, which is only 5 Å under its outermost atoms, moved by their initial-state shifts to the mean of that element's atoms there.", "binding_energy_eV": {"Al 2p3/2": {"r²SCAN": 79.2, "HSE06": 79.16, "PBEsol": 78.93}, "O 1s": {"r²SCAN": 536.03, "HSE06": 535.99, "PBEsol": 536.04}}, "standard_deviation_of_those_atoms'_levels_in_r²SCAN_eV": {"Al": 0.38, "O": 0.44}, "electronic_permittivity_in_the_slab's_middle_in_r²SCAN": 2.8, "change_of_the_vacuum_level_from_the_clean_face's_in_r²SCAN_eV": -0.38}, "lines": [{"line": "F 1s", "atom": "F1", "which_is": "F in XeF2, bonded to Xe, and to Al of the surface", "atoms_like_it_with_itself": 1, "bond_lengths_ang": {"Xe": [2.13], "surface Al": [1.94]}, "height_over_the_clean_face's_outermost_heavy_atom_ang": -0.2, "rerun": "So r²SCAN and HSE06 were run again from r²SCAN's own ground state, which stops sooner, with less of that transfer, and those are the values here. Where a transfer is real, the first value may be the better one. PBEsol's correction for the images takes the new dipole too. At first r²SCAN gave 690.66 eV.", "doubt": "Its energy was slow to settle, probably as electrons drifted into a level that the hole pulls down. So every functional's value may include some or all of that transfer, and a measured line may be split, or lie higher. ", "binding_energy_eV": {"r²SCAN": 691.05, "HSE06": 691.08, "PBEsol": 690.93}, "shifts": [{"from": "free XeF2's F bonded to Xe", "eV": {"r²SCAN": -0.29, "HSE06": -0.14, "PBEsol": -0.53}, "initial-state_part_in_r²SCAN_eV": 0.99, "final-state_part_in_r²SCAN_eV": -1.28}], "in_r²SCAN": {"bader_charge_without_and_with_the_hole_e": [-0.71, -0.03], "species'_gain_of_bader_electrons_with_the_hole": 0.33, "correction_for_the_hole's_images_already_included_eV": 2.87}}, {"line": "Xe 3d5/2", "atom": "Xe2", "which_is": "Xe in XeF2, bonded to 2 F", "atoms_like_it_with_itself": 1, "bond_lengths_ang": {"F": [1.95, 2.13]}, "height_over_the_clean_face's_outermost_heavy_atom_ang": 0.6, "binding_energy_eV": {"r²SCAN": null, "HSE06": null, "PBEsol": null}}, {"line": "F 1s", "atom": "F3", "which_is": "F in XeF2, bonded to Xe", "atoms_like_it_with_itself": 1, "bond_lengths_ang": {"Xe": [1.95]}, "height_over_the_clean_face's_outermost_heavy_atom_ang": 1.5, "binding_energy_eV": {"r²SCAN": null, "HSE06": null, "PBEsol": null}}, {"line": "Al 2p3/2", "atom": "Al4", "which_is": "surface Al bonded to 5 O, and to F of the species", "atoms_like_it_with_itself": 1, "bond_lengths_ang": {"O": [1.82, 1.87, 1.88, 1.97, 2.09], "species F": [1.94]}, "height_over_the_clean_face's_outermost_heavy_atom_ang": -1.9, "binding_energy_eV": {"r²SCAN": 80.08, "HSE06": 80.06, "PBEsol": 79.77}, "shifts": [{"from": "the substrate's own line", "eV": {"r²SCAN": 0.88, "HSE06": 0.9, "PBEsol": 0.84}, "initial-state_part_in_r²SCAN_eV": 0.71, "final-state_part_in_r²SCAN_eV": 0.17}], "in_r²SCAN": {"bader_charge_without_and_with_the_hole_e": [2.53, 2.98], "correction_for_the_hole's_images_already_included_eV": 2.72}}], "agreement_of_the_functionals": {"shifts_whose_sign_they_agree_on": 2, "shifts_whose_sign_they_disagree_on": 0, "their_mean_span": "0.23 eV, or 39% of the shifts' mean size"}, "clean_face's_top_atoms'_binding_energies_in_r²SCAN_eV": ["Al bonded to 5 O, 1.4 Å deep: 79.40", "Al bonded to 5 O, 3.2 Å deep: 79.84", "Al bonded to 6 O, 2.8 Å deep: 79.67", "Al bonded to 4 O, 3.0 Å deep: 79.31"], "structure": {"about": "In Å, with z along the outward normal. The atoms with lines are numbered, and the rest of the species and the slab's nearest atoms follow.", "cell_ang": [[10.363, 0.0, 0.0], [-0.074, 10.699, 0.0], [0.0, 0.0, 23.0]], "atoms": ["F1 0.00 0.00 0.00", "Xe2 -0.83 1.80 0.79", "F3 -1.51 3.42 1.62", "Al4 0.75 -0.10 -1.78", "O 1.80 -1.58 -1.72", "O -0.81 -1.03 -2.25", "O 2.08 1.08 -1.19", "O -0.39 1.43 -2.29", "O 1.74 0.21 -3.59", "H 1.85 1.94 -0.78", "Al -1.71 0.39 -2.82", "Al 2.74 -1.36 -3.31", "Al 3.10 1.29 -2.70", "O -3.75 2.82 -0.43", "Al -0.82 -2.40 -3.36", "Al 0.22 2.75 -3.26", "H -4.15 2.18 0.15", "O 0.84 -2.60 -3.92", "O 1.63 3.74 -0.30", "H -3.02 4.41 -1.26", "O 4.05 -0.23 -2.61", "O 1.96 2.92 -3.16", "Al 2.33 -3.22 -1.26"]}, "run_times": ["the ground state of a slab in VASP, in PBEsol and then r²SCAN and then HSE06, with its answer to a field (114 atoms): 868 s on 16 vCPUs (AMD EPYC).", "a core hole of a slab in VASP, in PBEsol and then r²SCAN and then HSE06, 4 runs (114 atoms): 450 to 832 s each on 16 vCPUs (AMD EPYC, Intel Xeon).", "a core hole of a slab in VASP, in r²SCAN and then HSE06 (114 atoms): 675 s on 16 vCPUs (Intel Xeon)."]}